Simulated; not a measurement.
{"formula": "Sb4Se3S3", "space_group": "P2_1/m", "property": "a calculation that gave no result", "of": {"calculation": "a search for hops in a learned potential", "settings": {"ion": "Sb", "by": "vacancy"}}, "method": {"name": "a search for hops in a learned potential, for the crystal as relaxed in r²SCAN+rVV10", "program": "UPET 0.3.1, and the DFT code"}, "notes": ["The remaining notes are on the crystal's structure and ground state.", "Without spin–orbit coupling, a narrow gap in r²SCAN+rVV10 of a compound of Sb, Te, Hg or Tl can be too wide as well as too narrow."], "structure": {"cell": {"a": 11.366, "b": 3.913, "c": 11.876, "beta": 91}, "sites": [["Sb", "2e", 0.0246, 0.25, 0.3555], ["Sb", "2e", 0.4655, 0.25, 0.858], ["Sb", "2e", 0.6762, 0.25, 0.5312], ["Sb", "2e", 0.8296, 0.25, 0.0269], ["Se", "2e", 0.443, 0.25, 0.3698], ["Se", "2e", 0.697, 0.25, 0.2094], ["Se", "2e", 0.817, 0.25, 0.7128], ["S", "2e", 0.0586, 0.25, 0.8836], ["S", "2e", 0.1237, 0.25, 0.5415], ["S", "2e", 0.3784, 0.25, 0.0462]], "relaxed_in": "r²SCAN+rVV10", "starting_structure": "an ordered model of a disordered alloy, made by putting other elements into a structure from the Materials Project or the Crystallography Open Database and relaxing it with the learned potential PET-OMat"}, "ground_state": {"method": "r²SCAN+rVV10", "program": "dft", "energy_above_hull_meV_per_atom": 1, "magnetic_order": "none"}, "notes_on_the_results": {"notes": ["No barrier is given for Sb by vacancies, since the search in the learned potential failed to reach the saddle of a hop that may decide the barrier, and a second search, in PET-OMat, gave no sound path either. So DFT had no sound path to calculate. The search ran in the learned potential PET-MAD, in a supercell of 60 atoms that repeats every 11.4 Å, with the crystal's lattice held. The vacancy and its saddles were then relaxed again in a cell of 240 atoms (20.1 Å), whose energies are given. The potential has no notion of charge. The vacancy is lowest at Sb4. It is 0.11 eV higher at Sb3, 0.23 eV higher at Sb2 and 0.29 eV higher at Sb1. Energies are counted from the vacancy's lowest form. The vacancy's lowest hops are one from Sb4 to Sb2, of 4.14 Å, with its saddle at 1.28 eV in the smaller cell; one from Sb2 to Sb2, of 3.91 Å along b, at 1.31 eV; one from Sb1 to Sb1, of 3.91 Å along b, at 1.43 eV; one from Sb4 to Sb2, of 4.57 Å along [201], at 1.50 eV (1.99 in the smaller cell); one from Sb3 to Sb1, of 4.51 Å along [2 0 −1], at 1.71 eV. A saddle that is given only for the smaller cell couldn't be followed into the larger. Of 22 candidate hops, 8 were followed to a saddle. As the potential relaxes them, without DFT, the hops that it followed to a saddle cross the crystal along b at 1.28 eV, which is at best an upper limit. That figure doesn't count as a value. Halfway along, and roughly relaxed by the potential in the smaller cell, one hop whose saddle wasn't reached lies at 0.84 eV. The search broke down there, so that is no result. Its band had its highest image at 1.17 eV when given up, which is no result either. The search was then repeated with PET-OMat as the potential. As the potential relaxes them, without DFT, the hops that it followed to a saddle cross the crystal along b at 1.13 eV, which is at best an upper limit. That figure doesn't count as a value. Halfway along, and roughly relaxed by the potential in the smaller cell, one hop whose saddle wasn't reached lies at 0.69 eV. The search broke down there, so that is no result. Its band had its highest image at 2.17 eV when given up, which is no result either. Every barrier, place, length and energy here, but the perfect crystal's, comes from structures that the learned potential relaxed and DFT didn't. Fixed settings of the search for hops, unless a run says otherwise: BFGS relaxes the defect's forms to 0.015 eV/Å or for 150 steps, whichever comes first. A band starts with 5 to 9 images between its ends, and has springs of 1 eV/Å² and the improved tangent. FIRE moves it to 0.3 eV/Å or for 25 steps, and then, with its top image climbing and looser limits for the others, to 0.04 eV/Å or for 80 steps. A band that passes a resting place is split there. A top image that hasn't settled is then moved on its own, by BFGS. A hop is given up if its ends relax to other places, if over 0.12 eV/Å is left on its top image, or if an atom jumps over 2.2 Å between images. In a larger cell BFGS relaxes each form and saddle to 0.01 eV/Å or for 110 steps, with a saddle kept from moving along its band. Any band still running 120 minutes into the search is stopped, and so is any relaxation at 180 minutes. Within one search, any second potential only recalculates the energies, with no atom moved, and its figures aren't given here."]}, "run_times": {"this_calculation": ["The learned potential PET-MAD, relaxations and nudged elastic bands for a vacancy's hops (59 atoms, at least 8 paths, minima and saddles relaxed again with 239 atoms): 42 min on 16 vCPUs (AMD EPYC).", "The learned potential PET-OMat, relaxations and nudged elastic bands for a vacancy's hops (59 atoms, at least 11 paths, minima and saddles relaxed again with 239 atoms): 30 min on 16 vCPUs (AMD EPYC).", "Together these used 19 vCPU-hours."]}}